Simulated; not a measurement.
{"formula": "Ta2Co3Zn2", "space_group": "R-3m", "property": "magnetic ordering temperature, exchange couplings and magnons", "method": {"name": "r²SCAN linear response, with a classical Monte Carlo", "program": "The DFT code and UppASD 6.0.2"}, "notes": ["The spins are turned slightly, with all the electrons free to relax, and the energy is mapped on E = −Σ J e·e over pairs of unit vectors, so a positive J favours parallel spins.", "The response is on a k-mesh of 675 points, with 152 empty bands and a smearing of 0.1 eV.", "The Curie–Weiss temperature is much rougher than an ordering temperature, and can have the wrong sign where couplings compete.", "A coupling's neighbours are the number of such pairs that an atom of its first site has, on average.", "An element's sites are numbered as they come in the structure.", "The values leave out spin–orbit coupling.", "The remaining notes are on the crystal's structure and ground state.", "r²SCAN puts the magnetic metals Cr, Fe and Co too low in energy beside many of their compounds, so one that has been made can seem unstable, most of all where that element is among its competing phases.", "r²SCAN can give a metal moments that are too large, or that the real one lacks, and can choose the wrong order."], "caution": "Some of these results are doubtful; see the notes after them.", "structure": {"cell": {"a": 4.214, "c": 19.042}, "sites": [["Ta", "6c", 0, 0, 0.3869], ["Co", "3a", 0, 0, 0], ["Co", "6c", 0, 0, 0.2596], ["Zn", "6c", 0, 0, 0.1325]], "relaxed_in": "r²SCAN", "starting_structure": "a calculated one from the Alexandria database"}, "values": {"neel_temperature_K": 226, "mean_field_temperature_K": 281, "curie_weiss_temperature_K": 115, "model_keeps_the_order": true, "magnon_bandwidth_meV": 185, "fastest_magnon_speed_km_per_s": 42, "mean_spins_with_what_they_induce_μB": {"Co1": 0.99}, "chief_couplings": [{"pair": "Co1–Co1", "distance_Å": 4.21, "neighbours": 6, "spins": "parallel", "J_meV": 7.59}, {"pair": "Co1–Co1", "distance_Å": 6.8, "neighbours": 6, "spins": "opposed", "J_meV": -1.52}, {"pair": "Co1–Co1", "distance_Å": 7.3, "neighbours": 6, "spins": "parallel", "J_meV": 1.21}, {"pair": "Co1–Co1", "distance_Å": 8.0, "neighbours": 6, "spins": "opposed", "J_meV": -3.18}, {"pair": "Co1–Co1", "distance_Å": 9.04, "neighbours": 12, "spins": "opposed", "J_meV": 0.53}]}, "ground_state": {"method": "r²SCAN", "program": "dft", "energy_above_hull_meV_per_atom": 123, "magnetic_order": "antiferromagnetic"}, "notes_on_the_results": {"notes": ["In this calculation it is a metal. The moment on Co2 (0.14 μB) counts as induced, and not as a spin.", "All of one atom's couplings add up to: Co1 +72.7 meV. In such a sum each counts as positive where it favours this order. The model fades them out between 7 and 14 Å, and each sum is of the faded ones, though the chief couplings are given whole. In the model, parallel spins lie 22 meV per spin above this order, with the structure held.", "In the model this order is stable against every small turn, so no spiral, canting or other order lies lower.", "Moments this small change their size as they turn, which the model leaves out, so the temperatures may be wrong by a factor of two or more.", "The magnons are from linear spin-wave theory without anisotropy. The higher magnons would be broadened by the electrons' spin flips. The model holds these small moments at a fixed size, so its magnons may be far off."]}, "run_times": {"this_property": ["r²SCAN single point (14 atoms, 100 k-points, spin-polarised, light settings): 14 s on 4 vCPUs (Intel Xeon).", "r²SCAN single point with exchange couplings (14 atoms, 675 k-points, spin-polarised): 35 min on 16 vCPUs (AMD EPYC).", "UppASD, classical Heisenberg Monte Carlo temperature scan with the model's ground state and spin waves (2 spins and 108 couplings per cell, supercells of some thousands of spins): 33 s on 16 vCPUs (AMD EPYC).", "Together these used 9.4 vCPU-hours."]}}